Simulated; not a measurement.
{"formula": "BiIn2Se4", "space_group": "Imma", "property": "lattice thermal conductivity", "of": {"temperature_K": 600}, "method": {"name": "the phonons' Boltzmann equation with three-phonon, four-phonon and isotope scattering but none by electrons, and wave-like tunnelling between branches, on forces from r²SCAN+rVV10", "program": "The DFT code, phono3py 4.13 and FourPhonon 1.3, with our own scripts for the force constants", "known_error": "In our tests near 300 K, some in PBEsol, crystals that were too anharmonic for this method or had imaginary modes came out at 0.3 to 4 times the measured value."}, "notes": ["The crystal is taken as perfectly ordered, and any mixing of its elements on one kind of site, as in a solid solution, would usually lower the conductivity, and greatly if their masses differ widely.", "An element's sites are numbered in the order in which the structure lists them.", "The supercells' electrons are smeared by 0.2 eV, which weakens any anomaly that comes from the Fermi surface.", "Wavevectors q are in the reciprocal axes of the conventional cell.", "The vibrations are calculated without spin–orbit coupling, which can shift them with such heavy atoms."], "caution": "Some of these results are doubtful; see the notes after them.", "values": {"conductivity_W_per_m_K": null}, "structure": {"cell": {"a": 8.259, "b": 8.392, "c": 11.779}, "sites": [["Bi", "4a", 0, 0, 0], ["In", "4c", 0.25, 0.25, 0.25], ["In", "4e", 0, 0.25, 0.6334], ["Se", "8h", 0, 0.0226, 0.2491], ["Se", "8i", 0.2488, 0.25, 0.0105]], "relaxed_in": "r²SCAN+rVV10", "starting_structure": "a calculated one from the Alexandria database"}, "ground_state": {"method": "r²SCAN+rVV10", "program": "dft", "energy_above_hull_meV_per_atom": 87, "magnetic_order": "none"}, "notes_on_the_results": {"notes": ["The conductivity isn't settled, since in displacements as large as thermal motion's at 600 K the cubic forces are 36.8% of the harmonic ones, and we trust force constants of the lattice at rest only up to 30%. The fitted force constants give no imaginary phonon.", "Its phonons' widths are on average 14.9% of their frequencies, where we trust this perturbation theory only up to 8%. The solution itself came to 0.49 W/(m K), as a mean over directions. That and the figures below may be far off, and count as no values. In our tests, crystals that were too anharmonic mostly came out at 0.4 to 0.9 times their measured conductivities, but CuI at 4 times. The force constants were fitted to the forces in 100 randomly displaced supercells, without the long-range forces of Born charges, which need a gap.", "By direction, the solution came to 0.49 W/(m K) along a, 0.51 along b and 0.46 along c.", "In r²SCAN+rVV10 the crystal has no gap, or one of under 0.1 eV. Heat that electrons carry, which is most of a good metal's, is left out, and so is their scattering of phonons. In our test, InAs, InSb and black phosphorus, whose calculated gaps are under 0.1 eV, came within 13% of their measured conductivities. Cu, TiC and θ-TaN came within 15% of the lattice's part in published calculations that have that scattering, but W was 4 times as high. Al was about 2 to 3.5 times as high as published even without it. TiN, HfN, TaC and NbC, which were checked for their high values, were 4 to 9 times as high as published lattice parts.", "The heat capacity is 1.41 MJ/(m³ K). In displacements as large as classical thermal motion's, the cubic forces are 37% of the harmonic ones. The strongest bonds set that figure, which says little of a loosely held atom. Over all the modes, most of which carry little heat, the phonons' widths are on average 14.9% of their frequencies. Four-phonon collisions make 16% of the scattering of those that carry the heat.", "Half of the heat is carried by phonons below 22 cm⁻¹, and nine tenths below 99, in a spectrum that reaches 193. Half is carried by free paths of over 5.5 nm, in modes that hold 0.78% of the heat capacity. Half is carried by phonons that are faster than 1.3 km/s, and half by those that live longer than 4.7 ps. These medians follow whichever modes still carry the heat, so more scattering can raise them.", "By frequency, in steps of 20 cm⁻¹ from zero, the shares of the heat are 45, 25, 12, 5, 3 and 5%, with 5% above 120. By branch, counted from the lowest at each wavevector, the first 6 carry 14, 30, 21, 1, 3 and 4%, and the other 36 together 27%.", "These are the 8 modes with the largest shares of the heat on this mesh of 630 wavevectors, each with its number of equivalent wavevectors, its frequency, speed and lifetime, and their joint share: branch 3 at q = (1/9, 0, 0), ×2, 15 cm⁻¹, 3.2 km/s, 20 ps, 4.2%; branch 2 at q = (0, 1/7, 0), ×2, 8 cm⁻¹, 1.4 km/s, 58 ps, 3.3%; branch 3 at q = (1/9, 1/7, 0), ×4, 23 cm⁻¹, 3.0 km/s, 7.9 ps, 3.1%; branch 3 at q = (0, 0, 1/5), ×2, 18 cm⁻¹, 3.1 km/s, 11 ps, 3.0%; branch 3 at q = (0, 1/7, 0), ×2, 19 cm⁻¹, 3.2 km/s, 10 ps, 2.9%; branch 2 at q = (0, 0, 1/5), ×2, 8 cm⁻¹, 1.4 km/s, 47 ps, 2.5%; branch 3 at q = (1/9, 0, 1/5), ×4, 22 cm⁻¹, 2.9 km/s, 6.2 ps, 2.3%; branch 3 at q = (0, 1/7, 1/5), ×4, 27 cm⁻¹, 3.0 km/s, 5.3 ps, 2.2%. The modes nearest Γ also stand for the longer waves that the mesh misses, so their shares, and those of the lowest frequencies, depend on the mesh. The four-phonon rates are sampled at random, so the lifetime and share of a mode that is scattered mostly that way can be far off.", "It would be 10% higher without four-phonon scattering, the same with one isotope of each element, and the same by relaxation times, which treat every collision as resisting the flow. Tunnelling between modes gives 52% of it, or 0.25 W/(m K), which is left out of the shares of the heat above. Our own correction for the longest sound waves, which phono3py's mesh samples poorly, gives 7% of the conductivity. In grains of 100 nm, whose walls scatter every phonon, it is 0.46 W/(m K), or 94% as much. That includes 0.25 W/(m K) of tunnelling, which was calculated again with the walls' scattering added to the modes' widths. Of the heat in those grains, tunnelling aside, half is carried below 23 cm⁻¹ and nine tenths below 104, and the lowest three branches carry 59%. With tunnelling, the conductivity within such a grain is 0.46 W/(m K) along a, 0.47 along b and 0.43 along c. Tunnelling isn't calculated again for the mean values without four-phonon scattering and with one isotope of each element, but is held at 0.25 W/(m K).", "By the fitted force constants, the lowest optical mode at Γ is 30 cm⁻¹, with 50% of its kinetic energy on In (50% on In1), 29% on Se (18% on Se2 and 10% on Se1) and 21% on Bi; and the lowest mode of the waves that double the cell, at the zone-boundary point q = (0, 0, 1), is 13 cm⁻¹, moving the atoms mostly along a, with 57% of its kinetic energy on In (46% on In1 and 10% on In2) and 43% on Se (35% on Se1). Under 40 cm⁻¹ the fit can be off by tens of cm⁻¹, and can hide a weak instability. A mode can be low because its atoms are heavy, so these shares needn't show which atom is held most loosely.", "At 600 K its phonons are strongly damped. Heat then also shifts their frequencies, which is left out, and can change the value by a third or more.", "In its harmonic spectrum, by frozen waves, a mode at Γ or on the zone's boundary is too soft, beside the calculation's noise, to be sure of its frequency or that it's real.", "The remaining notes are on the crystal's structure and ground state.", "The crystal lies 87 meV per atom above another structure of this formula, one built by analogy with a form of BiGa₂Se₄, in space group P4/nnc."]}, "run_times": {"this_property": ["Drawing of randomly displaced supercells: 1 s on 4 vCPUs (AMD EPYC).", "r²SCAN+rVV10 single point, 104 runs: from 25 s (42 atoms, 18 k-points) to 1.8 min (70 atoms, 12 k-points) on 16 vCPUs, summing to 85 min.", "phono3py and FourPhonon, phonon Boltzmann transport with three-phonon scattering and randomly sampled four-phonon processes, after a fit of force constants to given forces (14 atoms, 630 three-phonon q-points): 4.9 min on 16 vCPUs (AMD EPYC).", "Together these used 24 vCPU-hours."]}}